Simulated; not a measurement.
{"formula": "TaRhPt2", "space_group": "I4/mmm", "property": "electric field gradients and quadrupole couplings", "method": {"name": "r²SCAN", "program": "dft", "known_error": "These runs use's own PAW data, which differ from the ground state's."}, "notes": ["The gradients are for atoms at rest. Vzz is the tensor's principal value of largest size. A coupling is the size of eQVzz/h, for the isotope's tabulated quadrupole moment Q (Stone, IAEA, INDC(NDS)-0833, 2021).", "Spin–orbit coupling is left out, which can move the gradients at and beside Ta and Pt. In our tests it moved some heavy elements' by next to nothing, and Bi's in Bi₂Se₃ by over half.", "We haven't compared a gradient at Pt with measurement, so the known error doesn't cover it."], "caution": "Some of these results are doubtful; see the notes after them.", "values": {"sites": {"Ta": {"Vzz_1e21_V_per_m2": -7.96, "asymmetry": 0.0, "isotope": "181Ta", "quadrupole_coupling_size_MHz": 610, "highest_NQR_line_MHz": 131}, "Rh": {"Vzz_1e21_V_per_m2": -10.9, "asymmetry": 0.0}, "Pt": {"Vzz_1e21_V_per_m2": -1.56, "asymmetry": 0.0, "Vzz_axis": "along c"}}}, "structure": {"cell": {"a": 3.884, "c": 8.055}, "sites": [["Ta", "2a", 0, 0, 0], ["Rh", "2b", 0, 0, 0.5], ["Pt", "4d", 0, 0.5, 0.25]], "relaxed_in": "r²SCAN", "starting_structure": "a calculated one from the Alexandria database"}, "ground_state": {"method": "r²SCAN", "program": "dft", "energy_above_hull_meV_per_atom": 38, "magnetic_order": "none"}, "notes_on_the_results": {"notes": ["By Löwdin's projections in the DFT code, Pt's d orbitals hold 8.88 electrons, and dxy + dx²−y² − (dxz + dyz)/2 − dz² is 0.00, with z along the axis of Vzz. These counts move charge from anions to cations, so they compare only between sites with like neighbours, and to about 0.03 electron. A positive imbalance makes Vzz more positive, but uneven p orbitals, which aren't counted, often outweigh it.", "The gradient at Pt is what is left of large parts that cancel.", "At Ta and Rh, a coarser mesh of k-points may change the gradient by up to a quarter, or by 0.04 × 10²¹ V/m² where it is small.", "The remaining notes are on the crystal's structure and ground state.", "The crystal lies 38 meV per atom above another structure of this formula, one from our own calculations in space group Cmcm."]}, "run_times": {"this_property": ["r²SCAN single point with electric field gradients (4 atoms, 18,000 k-points): 3.5 min on 4 vCPUs (Intel Xeon).", "r²SCAN single point with electric field gradients on a coarser k-mesh as a check (4 atoms, 6,615 k-points): 72 s on 4 vCPUs (Intel Xeon).", "r²SCAN single point (4 atoms, 3,456 k-points): 31 s on 4 vCPUs (Intel Xeon).", "Together these used 21 vCPU-minutes."]}}